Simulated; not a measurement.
{"formula": "HfZrCoRh", "space_group": "F-43m", "property": "optical response and colour of a metal", "method": {"name": "r²SCAN", "program": "dft", "known_error": "In our tests on 21 metals, its reflectance near 633 nm missed the measured one by 4 percentage points in the median, but by 19 to 28 in copper, TiN and AuAl₂, and in an earlier test by 38 in VN."}, "notes": ["The spectrum is that of independent particles, without local fields or spin–orbit coupling. The free electrons' damping isn't calculated, but taken as 0.1 eV. The transitions between bands are smeared by 0.1 eV, and their lifetimes, which would smooth peaks and dips, are left out.", "A reflectance is a flat surface's at normal incidence, and the colour is that of its mirror reflection in daylight. They and ε are means over polarisations. The film is free-standing and has that mean ε, and the sunlight is AM1.5G. The sphere is far smaller than the wavelength, and a value for a range is a mean over photon energy.", "These are the figures of the magnetic order that is given, and can change much with that order. The plasma energy and colour can be far off if the moments are false.", "The lowest plasmon is taken as the first energy at which ε₁ rises through zero with an ε₂ under 2, or under 5 if that zero is sharp. The strongest peak of energy loss can lie far higher. Over 8 eV ε₁ often grazes zero, so the plasmon can be many eV wide, and another zero could have counted. Its energy hasn't been tested against measurement.", "The remaining notes are on the crystal's structure and ground state.", "r²SCAN puts the magnetic metals Cr, Fe and Co too low in energy beside many of their compounds, so one that has been made can seem unstable, most of all where that element is among its competing phases.", "r²SCAN can give a metal moments that are too large, or that the real one lacks, and can choose the wrong order."], "caution": "The crystal's structure or ground state is in some doubt; see the notes after the results.", "values": {"unscreened_plasma_energy_of_free_electrons_eV": 4.35, "lowest_plasmon_eV": 12.73, "interband_onset_eV": null, "reflectance_percent": {"450 nm": 42, "550 nm": 47, "633 nm": 51, "650 nm": 50}, "permittivity_at_633_nm": {"ε1": 2.4, "ε2": 19}, "interband_ε2": {"0.5 eV": 79, "0.75 eV": 43, "1 eV": 30, "1.25 eV": 19, "1.5 eV": 14, "2 eV": 18, "3 eV": 14, "5 eV": 14}, "colour_CIELAB": {"L*": 74, "a*": 3, "b*": 5, "C*": 6}, "sunlight_absorbed_by_an_opaque_piece_percent": 45, "daylight_through_a_10_nm_film_percent": 30, "absorption_of_a_small_sphere_in_water_um2_per_um3": {"400 to 700 nm": 14, "700 to 1350 nm": 7.2}, "mean_interband_ε2_from_800_to_2500_nm": 34}, "structure": {"cell": {"a": 6.475}, "sites": [["Hf", "4a", 0, 0, 0], ["Zr", "4b", 0.5, 0.5, 0.5], ["Co", "4c", 0.25, 0.25, 0.25], ["Rh", "4d", 0.75, 0.75, 0.75]], "relaxed_in": "r²SCAN", "starting_structure": "a calculated one from the Alexandria database"}, "ground_state": {"method": "r²SCAN", "program": "dft", "energy_above_hull_meV_per_atom": 70, "magnetic_order": "ferromagnetic", "kind_of_order_is_decided_in_this_method": false}, "notes_on_the_results": {"notes": ["The mean ε₁ first rises through zero at 1.55 eV, but with an ε₂ of 15 that is too damped to count as a plasmon. The lowest zero that is sharp, or has little loss, is the plasmon at 12.73 eV.", "Up to 8 eV, the mean ε₂ of the transitions between bands has local peaks of 19 at 2.0 eV and 16 at 4.0 eV. It is already over 1 at 0.3 eV, the lowest energy that is looked at, so no onset is given. A clear window, in which it stays under 1 just above the plasmon, is looked for only where the plasmon lies under 5 eV.", "The absorption of a small sphere of it in water has no strong, clear peak between 0.5 and 5 eV, but rises to 38 μm² per μm³ by 5 eV. The sphere's plasmon needs ε₁ near −3.5 and a small ε₂.", "The remaining notes are on the crystal's structure and ground state.", "The magnetic order is undecided, since the lowest states are too close to rank with confidence.", "A non-collinear magnetic order, of which none was calculated, is likely to be lower."]}, "run_times": {"this_property": ["r²SCAN single point with independent-particle optics (4 atoms, 3,456 k-points, 79 bands, k·p interpolation between the k-points, spin-polarised): 3.2 min on 4 vCPUs (Intel Xeon)."]}}